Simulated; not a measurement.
{"formula": "Na3PoS2", "space_group": "Ibam", "property": "band gap", "method": {"name": "HSE06, without phonons or spin–orbit coupling, but for the values that name the coupling", "program": "dft", "known_error": "In our tests HSE06 closed several narrow gaps, of up to 0.3 eV, and an optical one of 0.75 eV. A zero can also be false where the real crystal has a lower symmetry."}, "notes": ["The calculation keeps the crystal's symmetry, so it could miss a gap that needs orbitals or charges to order, or atoms to pair.", "The remaining notes are on the crystal's structure and ground state.", "Nearly all the compounds of Po from which the hull is built are copies of like elements' compounds, so a missing competing phase is likelier than usual."], "values": {"band_gap_eV": 0.0, "band_gap_with_spin_orbit_eV": 0.0}, "structure": {"cell": {"a": 6.73, "b": 13.204, "c": 6.683}, "sites": [["Na", "4a", 0, 0, 0.25], ["Na", "8g", 0, 0.2715, 0.25], ["Po", "4d", 0.5, 0, 0], ["S", "8j", 0.2001, 0.1413, 0]], "relaxed_in": "r²SCAN+rVV10", "starting_structure": "a guess, made by putting other elements into another crystal's structure, with its cell estimated from like compounds, by learned potentials and a fit to DFT's volumes"}, "ground_state": {"method": "r²SCAN+rVV10", "program": "dft", "energy_above_hull_meV_per_atom": 35, "band_gap_eV": 0.0, "band_gap_with_spin_orbit_eV": 0.0, "magnetic_order": "none"}, "notes_on_the_results": {"notes": ["When HSE06 is made self-consistent with spin–orbit coupling, any gap is still under 0.05 eV.", "The remaining notes are on the crystal's structure and ground state.", "Spin–orbit coupling takes the ground state's density of states at the Fermi level from 0.38 to 0.00 per eV per atom."]}, "run_times": {"this_property": ["HSE06 single point with band energies (12 atoms, 48 k-points, bands at 6 k-points): 36 s on 16 vCPUs (Intel Xeon).", "HSE06+SOC single point with band energies (12 atoms, 48 k-points, bands at 2 k-points): 5.9 min on 32 vCPUs (Intel Xeon).", "Together these used 3.3 vCPU-hours."]}}